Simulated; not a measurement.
{"formula": "Sc4Ru3Si", "space_group": "P4/mmm", "property": "relaxed structure and formation energy", "method": {"name": "r²SCAN", "program": "dft", "known_error": "On alloys and other crystals with few anions or none in our tests, it missed measured formation enthalpies by 0.05 eV per atom and volumes by 1.5% on average. Its competing phases and elements may have used any of our builds. Put on one zero, their energies agreed within 0.13 meV per atom in nine of ten, but about one magnetic run in fifty ended in another state."}, "notes": ["A learned potential took the relaxation's first steps, and DFT finished it. No distortion of lower symmetry was looked for, except any that an order of spins or orbitals brings, so the crystal may be unstable against one.", "The hull is built from a list of measured and predicted phases of these elements, in the same method. Most of those were relaxed by a learned potential and then loosely by DFT, which in a few left the potential's cell as it was.", "In our tests the cohesive energies of 22 transition metals missed by 0.4 eV per atom on average, and a compound carries its elements' errors in proportion.", "The states at the Fermi level are averaged over about 0.1 eV.", "A label such as Sc1 counts that element's sites, in the structure's order.", "The formation energy is relative to hcp Sc (ferromagnetic in r²SCAN, unlike the real metal; the moments lower that metal by about 40 meV per Sc atom), hcp Ru and diamond Si.", "Our list of phases has no other structure of this formula, so none was compared."], "values": {"formation_energy_eV_per_atom": -0.648, "energy_above_hull_meV_per_atom": 67, "cohesive_energy_eV_per_atom": 5.61, "band_gap_eV": 0.0, "states_at_fermi_level_per_eV_per_atom": 0.5, "unenhanced_sommerfeld_coefficient_mJ_per_K2_per_mol_of_atoms": 1.18, "density_g_per_cm3": 6.39, "volume_Å3_per_atom": 16.6, "magnetic_order": "none", "dimensions_of_bonding": 3, "is_polar": false, "nearest_neighbours_Å": {"Sc–Ru": 2.7, "Sc–Si": 2.82}, "neighbours": {"Sc1": "8 Ru (4 at 2.78 and 4 at 2.84 Å) and 6 Sc (1 at 3.07, 1 at 3.10 and 4 at 3.26 Å)", "Sc2": "4 Ru at 2.70 Å, 4 Si at 2.82 Å and 6 Sc (1 at 3.07, 1 at 3.25 and 4 at 3.26 Å)", "Ru1": "8 Sc at 2.78 Å and 6 Ru (2 at 3.22 and 4 at 3.26 Å)", "Ru2": "8 Sc (4 at 2.70 and 4 at 2.84 Å), 1 Si at 3.03 Å and 5 Ru (1 at 3.22 and 4 at 3.26 Å)", "Si": "8 Sc at 2.82 Å and 2 Ru at 3.03 Å"}, "shortest_distances_of_other_pairs_Å": {"Si–Si": 3.26}, "lowest_mixture_of_other_formulas": [{"formula": "Sc3Ru2", "space_group": "I4/mmm", "share_of_atoms": 0.625, "formation_energy_eV_per_atom": -0.564, "structure_is_by_analogy": true}, {"formula": "ScRuSi", "space_group": "P-62m", "share_of_atoms": 0.375, "formation_energy_eV_per_atom": -0.969, "structure_is_from": "the Materials Project"}], "energy_above_that_mixture_meV_per_atom": 67}, "structure": {"cell": {"a": 3.261, "c": 12.489}, "sites": [["Sc", "2g", 0, 0, 0.1241], ["Sc", "2g", 0, 0, 0.37], ["Ru", "1c", 0.5, 0.5, 0], ["Ru", "2h", 0.5, 0.5, 0.2574], ["Si", "1d", 0.5, 0.5, 0.5]], "relaxed_in": "r²SCAN", "before_relaxation": {"source": "a calculated one from the Alexandria database", "space_group": "P4/mmm", "cell": {"a": 3.277, "c": 12.499}, "sites": [["Sc", "2g", 0, 0, 0.1237], ["Sc", "2g", 0, 0, 0.3713], ["Ru", "1c", 0.5, 0.5, 0], ["Ru", "2h", 0.5, 0.5, 0.2587], ["Si", "1d", 0.5, 0.5, 0.5]]}}, "notes_on_the_results": {"notes": ["No lower state came from starting with parallel spins."]}, "run_times": {"relaxation_and_ground_state": ["The learned potential PET-MAD, first guess at the structure, which DFT may not use (8 atoms): 15 s on 4 vCPUs (AMD EPYC).", "r²SCAN single point, 5 runs (8 atoms): from 7 s (256 k-points, light settings) to 14 s (676 k-points) on 4 vCPUs (AMD EPYC), summing to 54 s.", "r²SCAN relaxation (8 atoms, 256 k-points, 5 steps): 17 s on 4 vCPUs (AMD EPYC).", "r²SCAN relaxation (8 atoms, 676 k-points, 4 steps): 10 s on 16 vCPUs (AMD EPYC).", "r²SCAN single point with band energies (8 atoms, 324 k-points, bands at 175 k-points): 14 s on 4 vCPUs (AMD EPYC).", "Together these used 9.3 vCPU-minutes."]}}